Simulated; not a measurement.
{"formula": "MgCd3O4", "space_group": "P-43m", "property": "surface energy and band edges", "of": {"face": "(2 1 1)", "terminations": ["Cd2O2, with O at 0.82 Å beneath it as cut", "MgCdO, with O at 0.15 Å beneath it as cut"]}, "method": {"name": "r²SCAN on a slab", "program": "dft"}, "notes": ["The cut breaks 11.7 Cd–O (2.20 Å) and 1.7 Mg–O (1.98 Å) bonds per nm², for the two new faces together.", "The slab's two sides differ, so its energy and stress are their means, and any pair of numbers is in the order of the terminations.", "The slab is bare and stoichiometric. A learned potential (PET-OMat) chose its cut.", "The remaining notes are on the crystal's structure and ground state.", "The gap of an oxide of Zn, Cd, In or tetravalent Sn in r²SCAN is often half the real one."], "caution": "Some of these results are doubtful; see the notes after them.", "values": {"mean_surface_energy_J_per_m2": null, "ionisation_energy_eV": null, "electron_affinity_eV": null}, "structure": {"cell": {"a": 4.938}, "sites": [["Mg", "1a", 0, 0, 0], ["Cd", "3c", 0, 0.5, 0.5], ["O", "4e", 0.2315, 0.2315, 0.2315]], "relaxed_in": "r²SCAN", "starting_structure": "a calculated one from the Alexandria database", "slab": {"atoms": 72, "thickness_A": 18.1, "surface_cell": {"a": 6.98, "b": 8.55, "gamma": 90.0}}}, "ground_state": {"method": "r²SCAN", "program": "dft", "energy_above_hull_meV_per_atom": 110, "magnetic_order": "none"}, "notes_on_the_results": {"notes": ["As cut, the slab has an electric field inside, from a polar cut or from charge that passes between its sides, and it wasn't relaxed. Another termination of this face needn't have one. Such a field tilts a slab's levels, and makes its energy depend on its thickness. So its figures are unreliable, and none is given as a value.", "The remaining notes are on the crystal's structure and ground state.", "Another structure of this formula, one built by analogy with a form of CaCd₃O₄, in space group Cmmm, lies 49 meV per atom below the crystal."], "on_the_method": {"known_error": "None applies, since it gives no value."}}, "run_times": {"this_property": ["The learned potential PET-OMat, first guess at the structure, which DFT may not use (8 atoms): 8 s on 4 vCPUs (Intel Xeon).", "The learned potential PET-OMat, screening and relaxations of candidate slabs, 4 runs (at most 128 atoms): from 55 s to 5.2 min (both of those: 1 face) on 16 vCPUs (AMD EPYC), summing to 13 min.", "r²SCAN single point, 13 runs: from 18 s (40 atoms, 8 k-points, cell with vacuum) to 1.9 min (72 atoms, 56 k-points, cell with vacuum) on 16 vCPUs (AMD EPYC), summing to 11 min.", "r²SCAN single point, 6 runs: from 9 s (8 atoms, 252 k-points) to 2.3 min (8 atoms, 1,848 k-points) on 4 vCPUs (AMD EPYC), summing to 4.0 min.", "r²SCAN single point, 2 runs (8 atoms): 9 s (300 k-points) and 24 s (340 k-points) on 4 vCPUs (Intel Xeon 6975P-C).", "r²SCAN single point (24 atoms, 30 k-points, cell with vacuum): 12 s on 16 vCPUs (AMD EPYC).", "r²SCAN relaxation in a fixed cell (24 atoms, 20 k-points, cell with vacuum, 4 steps): 4.1 min on 4 vCPUs (AMD EPYC 7571).", "r²SCAN relaxation in a fixed cell, 7 runs (cell with vacuum): from 13 s (24 atoms, 25 k-points, 4 steps) to 2.1 min (128 atoms, 6 k-points, 5 steps) on 16 vCPUs (AMD EPYC), summing to 5.7 min.", "r²SCAN single point with band energies, 4 runs (cell with vacuum): from 33 s (40 atoms, 36 k-points, bands at 20 k-points) to 3.8 min (128 atoms, 9 k-points, bands at 12 k-points) on 16 vCPUs (AMD EPYC), summing to 7.1 min.", "r²SCAN single point with band energies, 2 runs (8 atoms, bands at 1 k-point): 6 s (128 k-points) and 6 s (256 k-points) on 4 vCPUs (AMD EPYC).", "HSE06 single point (8 atoms, 128 k-points): 13 s on 16 vCPUs (AMD EPYC).", "HSE06 single point with band energies (8 atoms, 128 k-points, bands at 1 k-point): 17 s on 16 vCPUs (AMD EPYC).", "HSE06 single point, 4 runs (cell with vacuum): from 48 s (24 atoms, 12 k-points) to 3.7 min (80 atoms, 4 k-points) on 16 vCPUs (AMD EPYC), summing to 7.7 min.", "Together these used 13 vCPU-hours.", "These runs were for 5 cuts of its faces together."]}}